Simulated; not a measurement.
{"formula": "LaBN2", "space_group": "R-3c", "property": "relaxed structure and formation energy", "method": {"name": "r²SCAN", "program": "dft", "known_error": "On compounds other than oxides and halides in our tests, it missed measured formation enthalpies by 0.06 eV per atom and volumes by 1.6% on average. Its competing phases and elements may have used any of our builds. Put on one zero, their energies agreed within 0.13 meV per atom in nine of ten, but about one magnetic run in fifty ended in another state."}, "notes": ["A learned potential took the relaxation's first steps, and DFT finished it. No distortion of lower symmetry was looked for, except any that an order of spins or orbitals brings, so the crystal may be unstable against one.", "The hull is built from a list of measured and predicted phases of these elements, in the same method. Most of those were relaxed by a learned potential and then loosely by DFT, which in a few left the potential's cell as it was.", "A label such as N1 counts that element's sites, in the structure's order.", "The formation energy is relative to double hcp La, α-rhombohedral B and N₂ molecules.", "The gap in r²SCAN is typically 20 to 30% too narrow, by our tests."], "values": {"formation_energy_eV_per_atom": -1.548, "energy_above_hull_meV_per_atom": 16, "cohesive_energy_eV_per_atom": 6.47, "band_gap_eV": 2.43, "gap_is_direct": true, "least_direct_gap_eV": 2.43, "density_g_per_cm3": 5.66, "volume_Å3_per_atom": 13.04, "magnetic_order": "none", "dimensions_of_bonding": 3, "is_polar": false, "nearest_neighbours_Å": {"B–N": 1.47, "La–N": 2.56}, "neighbours": {"La": "7 N (4 at 2.56, 1 at 2.63 and 2 at 2.75 Å), 4 B (2 at 2.88 and 2 at 3.32 Å) and 8 La (2 at 3.51, 2 at 3.77 and 4 at 3.78 Å) [2 more N at 3.54 Å]", "B": "3 N (2 at 1.47 and 1 at 1.48 Å)", "N1": "1 B at 1.48 Å and 5 La (2 at 2.56, 1 at 2.63 and 2 at 2.75 Å)", "N2": "2 B at 1.47 Å (118° apart) and 2 La at 2.56 Å"}, "lowest_mixture_of_other_formulas": [{"formula": "La5B4N9", "space_group": "Pbcm", "share_of_atoms": 0.9, "formation_energy_eV_per_atom": -1.571, "structure_is_from": "the Materials Project"}, {"formula": "BN", "space_group": "P6_3/mmc", "share_of_atoms": 0.1, "formation_energy_eV_per_atom": -1.379, "structure_is_from": "the Materials Project"}], "energy_above_that_mixture_meV_per_atom": 4}, "measured": ["Measured on LaBN2 (P-1): volume 12.64 Å³/atom (diffraction)."], "structure": {"cell": {"a": 12.264, "c": 7.205}, "sites": [["La", "18e", 0.4541, 0, 0.25], ["B", "18e", 0.1186, 0, 0.25], ["N", "18e", 0.2393, 0, 0.25], ["N", "18e", 0.8791, 0, 0.25]], "relaxed_in": "r²SCAN", "before_relaxation": {"source": "a guess, made by putting other elements into another crystal's structure, and relaxing or resizing it with learned potentials", "space_group": "R-3c", "cell": {"a": 12.263, "c": 7.139}, "sites": [["La", "18e", 0.4566, 0, 0.25], ["B", "18e", 0.1185, 0, 0.25], ["N", "18e", 0.239, 0, 0.25], ["N", "18e", 0.8792, 0, 0.25]]}}, "notes_on_the_results": {"notes": ["Through its 7 N, La shares faces with 2 La, edges with 6 La and 2 B, and corners with 4 La and 5 B. Through its 3 N, B shares edges with 2 La, and corners with 5 La and 2 B (B–N–B 118°).", "The crystal lies 16 meV per atom above another structure of this formula, a measured one (COD 1510926) in space group P-1. That structure has a formation energy of −1.564 eV per atom and 12.8 Å³ per atom, and is listed with 24 atoms in its primitive cell. On its own mesh of k-points, that structure's gap is 2.5 eV in r²SCAN.", "The relaxed crystal is itself among the listed phases, one built by analogy.", "No moments survive from a start with parallel spins.", "The band gap is direct, at Γ."]}, "run_times": {"relaxation_and_ground_state": ["The learned potential PET-MAD, first guess at the structure, which DFT may not use (24 atoms): 13 s on 4 vCPUs (AMD EPYC).", "r²SCAN single point, 2 runs (24 atoms): 16 s (32 k-points, spin-polarised) and 17 s (5×5×5 k-mesh) on 4 vCPUs (AMD EPYC).", "r²SCAN relaxation (24 atoms, 32 k-points, 6 steps): 20 s on 4 vCPUs (AMD EPYC).", "r²SCAN single point with band energies (24 atoms, 32 k-points, bands at 32 k-points): 8 s on 16 vCPUs (AMD EPYC).", "r²SCAN single point with band energies (24 atoms, 32 k-points, bands at 3 k-points): 9 s on 4 vCPUs (AMD EPYC).", "Together these used 7.1 vCPU-minutes."]}}